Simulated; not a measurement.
{"material": "W on Cd₂SeTe(110)", "family": "semiconductors under one contact", "design": {"semiconductor": "Cd2SeTe", "face": "(110)", "contact": "W"}, "name": "W on Cd₂SeTe(110)", "semiconductor": "Cd2SeTe", "semiconductor_face": "(110)", "contact": "W", "contact_structure": "bcc", "contact_space_group": "Im-3m", "spin": "none, so any magnetic order is left out", "terminating_element": null, "segregated_element": null, "method": "Periodic cells of alternating semiconductor and contact, each with two interfaces and its own orientation of the contact, which takes the strain. The learned potential PET-MAD chose each cell's endings and arrangement. Our DFT code then relaxed all but the semiconductor's middle in r²SCAN (PAW, 480 eV). A barrier joins r²SCAN's Fermi level to the bulk's HSE06 band edges through the electrostatic potential in that middle, with spin–orbit coupling in the valence edge. It and the interface energy are means of the cell's two interfaces. The interface energy is against the bulk semiconductor and the strained contact, whose strain energy is the learned potential's, at the chemical potentials given, which are in the middle of any range that is left free, and against the pure element for any added atoms. That with no reservoir has each cell at the potentials that favour it least, of those that the two crystals allow with the difference between the two mixed elements held as given. A relaxation has settled once its forces are under 0.12 eV/Å and the next step promises under 0.03 eV, or once they are under 0.35 eV/Å and two steps have gained under 0.03 eV.", "check_against_measurements": {"summary": "The calculated electron barriers were compared with 84 published values, for cleanly laid metals and a few silicides on 16 semiconductors, and their difference between two semiconductors under one contact was 0.42 eV off (root mean square), or 0.38 eV without two partly finished cases. Diamond, SiC, GaN and ZnO were then set aside, as their barriers had been 0.6 to 1.2 eV off in separate checks of changing the contact, and on the other eleven it was 0.30 eV off, against 0.58 eV for predicting none, with barriers that were 0.16 eV too low on average, and nearly 0.4 eV on ZnS, ZnTe and CdTe. The difference between two contacts on one III–V crystal was worse than predicting none, and so was that between two nitrides or other such compounds on Si or Ge. On Ge, counting a later comparison, six of the seven contacts that were calculated under 0.35 eV measure 0.49 to 0.60. The ordered alloys, InAs, GaSb, AlSb, AlP, BP, BAs, BeTe, CdSe, the polar faces of CdS, compound contacts on any of these but Si and Ge, hole barriers, interface energies and the effect of changing the face are unchecked.", "properties": {"electron barrier": {"bar": "missed, with an error in a change of 0.42 eV, against a bar of 0.40 and 1.50 for predicting no change, once two partly finished cases are counted", "least_change_taken_as_resolved": "0.45 eV"}}, "failed": {"a barrier's change between two contacts on one III–V crystal": "an error in a change of 0.22 eV, against a bar of 0.40 and 0.17 for predicting no change", "a barrier's change between two nitrides or other such compounds on Si or Ge": "an error in a change of 0.36 eV, against a bar of 0.40 and 0.26 for predicting no change"}}, "notes": ["every interface is clean and at 0 K; the search lets the outer 3 to 4 Å of each crystal mix, which for a reactive metal can take up most or all of the contact, as that may be only 11 Å thick", "the search is short and can miss the lowest arrangement, and the barriers have no image lowering or band bending", "the k-mesh is shifted to leave out the zone's centre, so states at a band's very edge aren't sampled; a negative barrier means that the Fermi level lies in the band, and its size is rough", "VASP supplied the band edges' small steps from the k-mesh to the true extrema, and the spin–orbit shift", "the two mixed elements' chemical potentials differ as the energies of formation of CdSe and CdTe do, or as nearly as the contact allows", "Cd₂SeTe is an ordered crystal, which stands for the alloy with equal parts", "a parent compound's calculated gap is 0.2 to 0.4 eV too narrow, so this crystal's is probably narrower than the real alloy's"], "caution": "Some of these results are doubtful; see the notes after them.", "electron_barrier_eV": -0.6, "hole_barrier_eV": 1.7, "hse06_band_gap_eV": 1.1, "interface_energy_J_per_m2": 2.01, "interface_energy_with_no_reservoir_J_per_m2": 2.26, "values_are": "means over the cells", "cells_without_a_result": 0, "barrier_standard_error_eV": 0.12, "barrier_standard_error_is": "from the difference between a cell's two interfaces", "chemical_potentials_against_the_elements_eV": {"Cd": -0.55, "Se": -0.95, "Te": -0.55, "W": 0.0}, "cells": [{"contact_face": "(110)", "contact_strains_percent": [0.4, -0.2], "area_angstrom2": 85.4, "formula": "Cd32Se22Te15W72", "electron_barrier_eV": -0.62, "hole_barrier_eV": 1.71, "interface_energy_J_per_m2": 1.92, "rough_electron_barriers_at_the_semiconductors_upper_and_lower_faces_from_the_field_in_its_middle_eV": [-0.5, -0.73], "k_mesh": [4, 2, 1], "largest_force_eV_per_angstrom": 0.108, "relaxation_settled": true, "thickest_mixed_layer_angstrom": 0.0, "contact_atoms": 72, "contact_atoms_over_3.6_angstrom_from_the_semiconductors": 48, "structure_from_the_learned_potential": {"lattice_angstrom": [[4.501, 6.324, 0.0], [-9.002, 6.324, 0.0], [2.741, 2.203, 39.5]], "species": ["W", "W", "W", "W", "W", "W", "W", "W", "W", "W", "W", "W", "W", "W", "W", "W", "W", "W", "W", "W", "W", "W", "W", "W", "Se", "Se", "Se", "Se", "Se", "Cd", "Cd", "Te", "Te", "Te", "Cd", "Cd", "Cd", "Se", "Cd", "Se", "Cd", "Se", "Cd", "Cd", "Te", "Cd", "Te", "Cd", "Te", "Se", "Cd", "Se", "Cd", "Se", "Cd", "Cd", "Te", "Cd", "Te", "Cd", "Te", "Se", "Cd", "Se", "Cd", "Se", "Cd", "Cd", "Te", "Cd", "Te", "Cd", "Te", "Se", "Cd", "Se", "Cd", "Se", "Cd", "Cd", "Cd", "Cd", "Te", "Te", "Te", "Cd", "Cd", "Cd", "Se", "Se", "Se", "Se", "Se", "W", "W", "W", "W", "W", "W", "W", "W", "W", "W", "W", "W", "W", "W", "W", "W", "W", "W", "W", "W", "W", "W", "W", "W", "W", "W", "W", "W", "W", "W", "W", "W", "W", "W", "W", "W", "W", "W", "W", "W", "W", "W", "W", "W", "W", "W", "W", "W"], "cartesian_positions_angstrom": [[-0.897, 4.38, -16.601], [-8.357, 6.498, -16.568], [-3.93, 3.31, -16.567], [2.138, 5.452, -16.563], [-2.443, 8.589, -16.55], [-3.145, 5.935, -16.551], [-0.14, 7.001, -16.547], [1.349, 2.826, -16.539], [-1.653, 1.763, -16.542], [-6.142, 4.906, -16.53], [-4.653, 10.181, -16.527], [-5.399, 7.546, -16.519], [3.666, 6.044, -14.408], [-0.932, 9.056, -14.398], [-2.412, 3.837, -14.366], [0.619, 4.93, -14.364], [-6.92, 7.073, -14.358], [-1.662, 6.445, -14.356], [-3.899, 7.997, -14.347], [-0.136, 2.314, -14.338], [1.363, 7.549, -14.286], [-4.674, 5.393, -14.261], [-6.118, 9.717, -14.241], [-3.153, 10.716, -14.215], [2.153, 5.722, -12.443], [-0.988, 4.629, -12.433], [-3.897, 3.032, -12.43], [-6.342, 5.608, -12.318], [-4.437, 9.508, -12.289], [-2.203, 7.747, -11.934], [-7.481, 8.36, -11.897], [-2.219, 1.765, -9.333], [-6.817, 8.062, -9.139], [-2.189, 7.902, -9.138], [-4.55, 6.576, -8.524], [0.186, 6.566, -8.448], [-0.106, 0.334, -8.356], [-4.506, 4.692, -6.739], [-2.243, 9.57, -6.765], [-4.508, 11.0, -6.709], [2.206, 3.279, -6.725], [-0.049, 4.681, -6.699], [-2.284, 3.126, -6.867], [-4.501, 6.213, -4.5], [-2.25, 7.905, -4.5], [-4.501, 12.537, -4.5], [-6.751, 7.905, -4.5], [0.0, 6.213, -4.5], [2.25, 7.905, -4.5], [-4.501, 4.744, -2.25], [-2.25, 9.598, -2.25], [-4.501, 11.068, -2.25], [2.25, 3.273, -2.25], [0.0, 4.744, -2.25], [-2.25, 3.273, -2.25], [-4.501, 6.213, 0.0], [-2.25, 7.905, 0.0], [-4.501, 12.537, 0.0], [-6.751, 7.905, 0.0], [0.0, 6.213, 0.0], [2.25, 7.905, 0.0], [-4.501, 4.744, 2.25], [-2.25, 9.598, 2.25], [-4.501, 11.068, 2.25], [2.25, 3.273, 2.25], [0.0, 4.744, 2.25], [-2.25, 3.273, 2.25], [-4.501, 6.213, 4.5], [-2.25, 7.905, 4.5], [-4.501, 12.537, 4.5], [-6.751, 7.905, 4.5], [0.0, 6.213, 4.5], [2.25, 7.905, 4.5], [-4.545, 4.77, 6.844], [-2.251, 9.608, 6.729], [-4.464, 11.126, 6.822], [2.354, 3.314, 6.666], [-0.005, 4.566, 6.598], [-2.362, 3.247, 6.754], [0.056, 6.476, 8.29], [0.017, 0.149, 8.877], [-4.518, 6.172, 9.124], [-6.668, 8.028, 8.989], [-2.245, 7.816, 9.016], [-2.31, 1.687, 9.141], [1.741, 2.518, 11.54], [-1.525, 7.306, 11.662], [1.131, 8.632, 11.715], [-4.599, 5.717, 11.949], [2.292, 5.327, 11.974], [-0.854, 4.081, 11.984], [-8.122, 6.166, 11.963], [-4.132, 9.163, 12.132], [-4.9, 11.256, 13.824], [-6.394, 6.004, 13.876], [1.112, 3.937, 13.899], [-3.46, 7.097, 13.905], [0.345, 1.302, 14.033], [-4.131, 4.404, 14.065], [1.848, 6.646, 14.056], [-1.856, 2.896, 14.062], [-1.17, 5.568, 14.061], [-0.395, 8.168, 14.074], [-2.596, 9.706, 14.098], [-5.697, 8.642, 14.098], [-4.153, 9.224, 16.205], [-1.145, 0.76, 16.211], [2.59, 4.475, 16.203], [0.351, 6.044, 16.224], [-2.647, 5.015, 16.229], [-7.905, 5.521, 16.204], [-4.891, 6.577, 16.213], [-7.179, 8.144, 16.223], [-5.636, 3.967, 16.253], [-0.401, 3.424, 16.248], [-1.908, 7.634, 16.256], [-3.396, 2.364, 16.281], [-0.408, 8.16, 18.477], [-1.156, 5.528, 18.477], [-1.901, 2.891, 18.473], [-2.66, 9.748, 18.475], [-3.412, 7.114, 18.465], [-4.161, 4.479, 18.478], [-4.903, 11.32, 18.45], [-5.656, 8.689, 18.464], [-6.408, 6.056, 18.464], [1.851, 6.575, 18.471], [1.101, 3.946, 18.458], [0.35, 1.307, 18.463], [-1.914, 7.636, 20.72], [-2.664, 4.998, 20.714], [-3.412, 2.367, 20.713], [-4.156, 9.221, 20.718], [-4.908, 6.582, 20.715], [-5.662, 3.948, 20.725], [2.602, 4.475, 20.705], [-7.151, 8.169, 20.709], [-7.904, 5.531, 20.718], [0.343, 6.05, 20.703], [-0.403, 3.419, 20.712], [-1.149, 0.786, 20.701]]}, "structure_relaxed_in_r2scan": {"lattice_angstrom": [[4.501, 6.324, 0.0], [-9.002, 6.324, 0.0], [2.744, 2.19, 39.489]], "species": ["W", "W", "W", "W", "W", "W", "W", "W", "W", "W", "W", "W", "W", "W", "W", "W", "W", "W", "W", "W", "W", "W", "W", "W", "Se", "Se", "Se", "Se", "Se", "Cd", "Cd", "Te", "Te", "Te", "Cd", "Cd", "Cd", "Se", "Cd", "Se", "Cd", "Se", "Cd", "Cd", "Te", "Cd", "Te", "Cd", "Te", "Se", "Cd", "Se", "Cd", "Se", "Cd", "Cd", "Te", "Cd", "Te", "Cd", "Te", "Se", "Cd", "Se", "Cd", "Se", "Cd", "Cd", "Te", "Cd", "Te", "Cd", "Te", "Se", "Cd", "Se", "Cd", "Se", "Cd", "Cd", "Cd", "Cd", "Te", "Te", "Te", "Cd", "Cd", "Cd", "Se", "Se", "Se", "Se", "Se", "W", "W", "W", "W", "W", "W", "W", "W", "W", "W", "W", "W", "W", "W", "W", "W", "W", "W", "W", "W", "W", "W", "W", "W", "W", "W", "W", "W", "W", "W", "W", "W", "W", "W", "W", "W", "W", "W", "W", "W", "W", "W", "W", "W", "W", "W", "W", "W"], "cartesian_positions_angstrom": [[-0.894, 4.39, -16.598], [-8.359, 6.504, -16.559], [-3.919, 3.315, -16.567], [2.139, 5.463, -16.558], [-2.432, 8.595, -16.553], [-3.134, 5.944, -16.56], [-0.127, 7.004, -16.551], [1.341, 2.836, -16.547], [-1.649, 1.768, -16.55], [-6.137, 4.915, -16.518], [-4.654, 10.192, -16.524], [-5.391, 7.553, -16.524], [3.643, 6.074, -14.413], [-0.893, 9.043, -14.419], [-2.383, 3.844, -14.382], [0.602, 4.926, -14.372], [-6.93, 7.09, -14.362], [-1.658, 6.465, -14.339], [-3.876, 8.003, -14.354], [-0.133, 2.3, -14.335], [1.369, 7.553, -14.295], [-4.663, 5.442, -14.277], [-6.118, 9.68, -14.274], [-3.134, 10.706, -14.246], [2.158, 5.708, -12.444], [-0.988, 4.645, -12.425], [-3.918, 3.098, -12.437], [-6.336, 5.632, -12.344], [-4.443, 9.524, -12.325], [-2.228, 7.738, -11.954], [-7.625, 8.38, -11.919], [-2.214, 1.735, -9.349], [-6.796, 8.032, -9.163], [-2.191, 7.897, -9.135], [-4.538, 6.529, -8.547], [0.171, 6.549, -8.472], [-0.083, 0.306, -8.393], [-4.482, 4.682, -6.713], [-2.232, 9.574, -6.792], [-4.5, 11.004, -6.694], [2.222, 3.262, -6.772], [-0.033, 4.678, -6.685], [-2.263, 3.124, -6.9], [-4.501, 6.213, -4.5], [-2.25, 7.905, -4.5], [-4.501, 12.537, -4.5], [-6.751, 7.905, -4.5], [0.0, 6.213, -4.5], [2.25, 7.905, -4.5], [-4.501, 4.744, -2.25], [-2.25, 9.598, -2.25], [-4.501, 11.068, -2.25], [2.25, 3.273, -2.25], [0.0, 4.744, -2.25], [-2.25, 3.273, -2.25], [-4.501, 6.213, 0.0], [-2.25, 7.905, 0.0], [-4.501, 12.537, 0.0], [-6.751, 7.905, 0.0], [0.0, 6.213, 0.0], [2.25, 7.905, 0.0], [-4.501, 4.744, 2.25], [-2.25, 9.598, 2.25], [-4.501, 11.068, 2.25], [2.25, 3.273, 2.25], [0.0, 4.744, 2.25], [-2.25, 3.273, 2.25], [-4.501, 6.213, 4.5], [-2.25, 7.905, 4.5], [-4.501, 12.537, 4.5], [-6.751, 7.905, 4.5], [0.0, 6.213, 4.5], [2.25, 7.905, 4.5], [-4.554, 4.76, 6.796], [-2.269, 9.605, 6.768], [-4.461, 11.145, 6.811], [2.362, 3.324, 6.693], [-0.003, 4.583, 6.593], [-2.36, 3.257, 6.779], [0.056, 6.49, 8.315], [0.022, 0.116, 8.962], [-4.545, 6.105, 9.141], [-6.661, 8.011, 8.968], [-2.277, 7.784, 8.997], [-2.3, 1.695, 9.135], [1.852, 2.48, 11.576], [-1.516, 7.397, 11.677], [1.093, 8.579, 11.738], [-4.588, 5.717, 11.94], [2.28, 5.322, 11.984], [-0.818, 3.99, 12.048], [-8.14, 6.191, 11.944], [-4.127, 9.185, 12.12], [-4.894, 11.293, 13.845], [-6.39, 6.031, 13.874], [1.113, 3.961, 13.927], [-3.441, 7.083, 13.898], [0.353, 1.333, 14.007], [-4.171, 4.398, 14.051], [1.861, 6.655, 14.052], [-1.885, 2.893, 14.098], [-1.182, 5.576, 14.054], [-0.4, 8.15, 14.086], [-2.6, 9.693, 14.091], [-5.682, 8.665, 14.094], [-4.138, 9.224, 16.216], [-1.137, 0.757, 16.189], [2.591, 4.459, 16.217], [0.352, 6.033, 16.215], [-2.658, 5.027, 16.214], [-7.896, 5.526, 16.188], [-4.882, 6.584, 16.197], [-7.166, 8.141, 16.205], [-5.642, 3.971, 16.235], [-0.415, 3.412, 16.248], [-1.905, 7.646, 16.257], [-3.407, 2.353, 16.288], [-0.405, 8.156, 18.474], [-1.161, 5.53, 18.47], [-1.898, 2.892, 18.463], [-2.66, 9.748, 18.471], [-3.413, 7.11, 18.467], [-4.159, 4.481, 18.465], [-4.9, 11.328, 18.446], [-5.649, 8.688, 18.456], [-6.406, 6.06, 18.458], [1.85, 6.572, 18.477], [1.106, 3.944, 18.452], [0.356, 1.303, 18.456], [-1.911, 7.634, 20.717], [-2.656, 4.999, 20.701], [-3.414, 2.372, 20.703], [-4.152, 9.222, 20.704], [-4.901, 6.584, 20.702], [-5.656, 3.949, 20.707], [2.612, 4.464, 20.698], [-7.145, 8.163, 20.695], [-7.898, 5.532, 20.705], [0.352, 6.044, 20.696], [-0.399, 3.416, 20.693], [-1.145, 0.786, 20.691]]}}, {"contact_face": "(110)", "contact_strains_percent": [0.4, -0.2], "area_angstrom2": 56.9, "formula": "Cd22Se15Te10W48", "electron_barrier_eV": -0.58, "hole_barrier_eV": 1.68, "interface_energy_J_per_m2": 2.1, "rough_electron_barriers_at_the_semiconductors_upper_and_lower_faces_from_the_field_in_its_middle_eV": [-0.79, -0.37], "k_mesh": [4, 4, 1], "largest_force_eV_per_angstrom": 0.066, "relaxation_settled": true, "thickest_mixed_layer_angstrom": 0.0, "contact_atoms": 48, "contact_atoms_over_3.6_angstrom_from_the_semiconductors": 32, "structure_from_the_learned_potential": {"lattice_angstrom": [[4.501, 6.324, 0.0], [-4.501, 6.324, 0.0], [1.286, -1.34, 39.564]], "species": ["W", "W", "W", "W", "W", "W", "W", "W", "W", "W", "W", "W", "W", "W", "W", "W", "Se", "Se", "Se", "Se", "Cd", "Cd", "Te", "Te", "Cd", "Cd", "Se", "Cd", "Se", "Cd", "Cd", "Te", "Cd", "Te", "Se", "Cd", "Se", "Cd", "Cd", "Te", "Cd", "Te", "Se", "Cd", "Se", "Cd", "Cd", "Te", "Cd", "Te", "Se", "Cd", "Se", "Cd", "Cd", "Cd", "Te", "Te", "Cd", "Cd", "Se", "Se", "Se", "W", "W", "W", "W", "W", "W", "W", "W", "W", "W", "W", "W", "W", "W", "W", "W", "W", "W", "W", "W", "W", "W", "W", "W", "W", "W", "W", "W", "W", "W", "W", "W"], "cartesian_positions_angstrom": [[-1.291, 9.501, -16.401], [0.938, 1.637, -16.377], [0.937, 4.801, -16.349], [3.186, 6.372, -16.365], [0.962, 11.128, -16.341], [-1.312, 3.253, -16.342], [0.952, 7.95, -16.338], [-1.295, 6.366, -16.308], [-1.29, 11.057, -14.31], [-1.268, 1.679, -14.228], [-1.353, 7.979, -14.208], [0.966, 3.259, -14.143], [-3.594, 6.379, -14.082], [-1.281, 4.838, -14.051], [0.986, 9.552, -14.017], [1.001, 6.404, -13.952], [3.183, 6.246, -12.317], [0.095, 8.043, -12.131], [-2.968, 4.944, -12.052], [0.385, 4.72, -11.976], [-2.806, 8.199, -11.731], [-1.504, 2.693, -11.551], [-2.265, 7.853, -9.046], [2.234, 8.021, -9.025], [0.046, 6.173, -9.234], [-0.065, 0.182, -8.346], [-0.034, 10.925, -6.64], [2.146, 3.257, -6.733], [0.011, 4.824, -6.876], [-2.174, 3.317, -6.685], [0.0, 12.537, -4.5], [-2.25, 7.905, -4.5], [0.0, 6.213, -4.5], [2.25, 7.905, -4.5], [0.0, 11.068, -2.25], [2.25, 3.273, -2.25], [0.0, 4.744, -2.25], [-2.25, 3.273, -2.25], [0.0, 12.537, 0.0], [-2.25, 7.905, 0.0], [0.0, 6.213, 0.0], [2.25, 7.905, 0.0], [0.0, 11.068, 2.25], [2.25, 3.273, 2.25], [0.0, 4.744, 2.25], [-2.25, 3.273, 2.25], [0.0, 12.537, 4.5], [-2.25, 7.905, 4.5], [0.0, 6.213, 4.5], [2.25, 7.905, 4.5], [-0.004, 11.071, 6.777], [2.284, 3.244, 6.75], [-0.006, 4.637, 6.687], [-2.298, 3.241, 6.754], [0.001, 6.511, 8.443], [0.0, 0.208, 8.682], [-2.214, 8.012, 9.163], [2.215, 8.012, 9.169], [1.487, 8.388, 11.874], [-1.526, 8.382, 11.875], [1.638, 4.918, 12.266], [-1.665, 4.913, 12.263], [-0.01, 0.371, 12.384], [2.277, 6.595, 14.18], [-2.318, 6.592, 14.174], [-0.018, 5.028, 14.217], [-0.019, 8.179, 14.286], [2.234, 3.452, 14.309], [-2.271, 3.455, 14.308], [-0.017, 11.3, 14.327], [-0.022, 1.936, 14.371], [-0.018, 6.608, 16.457], [-0.018, 0.29, 16.464], [2.228, 5.042, 16.477], [-2.264, 5.043, 16.476], [-0.018, 9.749, 16.51], [-2.265, 8.189, 16.507], [2.229, 8.189, 16.51], [-0.019, 3.48, 16.515], [-0.018, 5.036, 18.725], [-0.018, 8.196, 18.728], [2.23, 3.455, 18.728], [-2.267, 3.453, 18.729], [-0.018, 11.357, 18.727], [2.235, 6.616, 18.721], [-2.272, 6.615, 18.717], [-0.018, 1.87, 18.738], [-0.016, 6.615, 20.966], [-0.017, 9.78, 20.958], [2.23, 5.04, 20.983], [-2.267, 5.036, 20.98], [-0.022, 0.295, 20.964], [2.238, 8.198, 20.978], [-2.273, 8.2, 20.975], [-0.019, 3.458, 20.98]]}, "structure_relaxed_in_r2scan": {"lattice_angstrom": [[4.501, 6.324, 0.0], [-4.501, 6.324, 0.0], [1.278, -1.357, 39.519]], "species": ["W", "W", "W", "W", "W", "W", "W", "W", "W", "W", "W", "W", "W", "W", "W", "W", "Se", "Se", "Se", "Se", "Cd", "Cd", "Te", "Te", "Cd", "Cd", "Se", "Cd", "Se", "Cd", "Cd", "Te", "Cd", "Te", "Se", "Cd", "Se", "Cd", "Cd", "Te", "Cd", "Te", "Se", "Cd", "Se", "Cd", "Cd", "Te", "Cd", "Te", "Se", "Cd", "Se", "Cd", "Cd", "Cd", "Te", "Te", "Cd", "Cd", "Se", "Se", "Se", "W", "W", "W", "W", "W", "W", "W", "W", "W", "W", "W", "W", "W", "W", "W", "W", "W", "W", "W", "W", "W", "W", "W", "W", "W", "W", "W", "W", "W", "W", "W", "W"], "cartesian_positions_angstrom": [[-1.271, 9.542, -16.36], [0.944, 1.66, -16.347], [0.961, 4.822, -16.348], [3.196, 6.402, -16.343], [0.974, 11.158, -16.312], [-1.313, 3.267, -16.315], [0.953, 7.976, -16.299], [-1.276, 6.394, -16.265], [-1.307, 11.122, -14.266], [-1.266, 1.674, -14.199], [-1.356, 8.022, -14.173], [0.97, 3.269, -14.159], [-3.574, 6.411, -14.04], [-1.243, 4.846, -14.084], [0.97, 9.588, -14.006], [0.992, 6.411, -13.926], [3.253, 6.25, -12.242], [0.094, 8.05, -12.114], [-2.892, 4.951, -12.057], [0.462, 4.691, -11.899], [-2.816, 8.232, -11.723], [-1.476, 2.692, -11.538], [-2.274, 7.821, -9.015], [2.169, 7.966, -9.026], [-0.026, 6.014, -9.426], [-0.103, 0.201, -8.34], [-0.042, 10.926, -6.616], [2.108, 3.274, -6.779], [-0.012, 4.853, -6.842], [-2.166, 3.303, -6.758], [0.0, 12.537, -4.5], [-2.25, 7.905, -4.5], [0.0, 6.213, -4.5], [2.25, 7.905, -4.5], [0.0, 11.068, -2.25], [2.25, 3.273, -2.25], [0.0, 4.744, -2.25], [-2.25, 3.273, -2.25], [0.0, 12.537, 0.0], [-2.25, 7.905, 0.0], [0.0, 6.213, 0.0], [2.25, 7.905, 0.0], [0.0, 11.068, 2.25], [2.25, 3.273, 2.25], [0.0, 4.744, 2.25], [-2.25, 3.273, 2.25], [0.0, 12.537, 4.5], [-2.25, 7.905, 4.5], [0.0, 6.213, 4.5], [2.25, 7.905, 4.5], [0.001, 11.088, 6.768], [2.297, 3.251, 6.788], [-0.003, 4.648, 6.676], [-2.299, 3.245, 6.793], [-0.005, 6.456, 8.524], [0.003, 0.104, 8.84], [-2.213, 7.999, 9.162], [2.211, 7.988, 9.166], [1.486, 8.379, 11.88], [-1.496, 8.381, 11.88], [1.644, 4.901, 12.246], [-1.627, 4.886, 12.221], [0.024, 0.328, 12.371], [2.247, 6.606, 14.174], [-2.287, 6.592, 14.148], [-0.011, 5.035, 14.249], [-0.013, 8.24, 14.27], [2.222, 3.468, 14.288], [-2.257, 3.48, 14.267], [-0.02, 11.3, 14.324], [-0.017, 1.934, 14.334], [-0.018, 6.62, 16.431], [-0.019, 0.31, 16.441], [2.236, 5.055, 16.462], [-2.272, 5.057, 16.458], [-0.014, 9.767, 16.496], [-2.264, 8.198, 16.494], [2.231, 8.202, 16.491], [-0.02, 3.482, 16.487], [-0.018, 5.049, 18.704], [-0.019, 8.204, 18.727], [2.237, 3.468, 18.707], [-2.27, 3.467, 18.708], [-0.017, 11.368, 18.713], [2.234, 6.627, 18.697], [-2.272, 6.625, 18.691], [-0.013, 1.884, 18.726], [-0.017, 6.624, 20.941], [-0.011, 9.797, 20.937], [2.223, 5.053, 20.96], [-2.258, 5.047, 20.964], [-0.021, 0.308, 20.948], [2.239, 8.208, 20.958], [-2.269, 8.209, 20.963], [-0.018, 3.466, 20.952]]}}], "notes_on_the_results": {"notes": ["in cells 1 and 2 the two interfaces together are rich in the semiconductor's anions, as the search could choose among a face's endings and add atoms; a real contact with fewer to draw on could have another barrier", "at electron barriers under 0.14 eV the Fermi level is inside r²SCAN's own conduction band, whose electrons may hold the barrier up", "the search could add or remove atoms at the chemical potentials given, as if from a reservoir, and the interface energy includes what that gained; had the two crystals been their only source, with pure elements left over or the alloy's proportions shifted, the same cells would give 2.26 J/m², or less if those elements reacted in turn"]}, "run_times": ["structure search with the learned potential PET-MAD, 4 runs (94 to 141 atoms): 474 to 630 s each on 16 vCPUs (AMD EPYC).", "r²SCAN relaxation in our DFT code, 2 runs (95 to 141 atoms): 283 to 368 s each on 16 vCPUs (AMD EPYC, Intel Xeon).", "r²SCAN single point in our DFT code (141 atoms): 1,187 s on 16 vCPUs (Intel Xeon).", "r²SCAN single point in our DFT code (95 atoms): 556 s on 16 vCPUs (Intel Xeon)."]}